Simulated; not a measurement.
{"formula": "NaCo2InF8", "space_group": "Cmmm", "property": "refractive index and optical absorption", "method": {"name": "r²SCAN+U by independent particles, moved to HSE06's gap, without excitons, local fields, phonons or spin–orbit coupling", "program": "dft", "known_error": "We have no test on magnets, and in our tests on 54 other crystals with direct gaps over 1.2 eV, it missed the refractive index measured below the gap by 3% on average."}, "notes": ["In a magnet one shift for all transitions is crude, and those within an ion's own shell, which colour many such crystals, are missing.", "Spin–orbit coupling, which is left out, may change the gap and this spectrum.", "The onsets share the error of HSE06's gap. In our tests on 44 magnetic insulators of 3d metals, HSE06 missed the measured gap, mostly an edge of absorption, by 0.7 eV on average, and was usually too wide.", "The remaining notes are on the crystal's structure and ground state.", "In our tests on five chlorides and bromides, the gap in r²SCAN with a U was up to 1.5 eV too narrow. We have tested no fluoride, whose gap may be several eV too narrow.", "r²SCAN+U can choose the wrong magnetic order, or give one to a crystal that really has none."], "values": {"refractive_index_at_long_wavelengths": 1.49, "electronic_permittivity": 2.23, "refractive_index_at_589_nm": 1.5, "refractive_index_at_589_nm_by_polarisation": {"along a": 1.5, "along b": 1.49, "along c": 1.52}, "birefringence_at_long_wavelengths": 0.033, "birefringence_at_589_nm": 0.035, "abbe_number": 62, "onset_of_direct_absorption_at_1_per_μm_eV": 5.51, "onset_above_band_gap_eV": 1.31, "onset_of_direct_absorption_at_10_per_μm_eV": 6.7, "direct_absorption_at_589_nm_per_μm": 0, "efficiency_of_an_ideal_solar_cell_0.5_μm_thick_by_direct_absorption_percent": 0.0}, "structure": {"cell": {"a": 6.861, "b": 6.886, "c": 6.52}, "sites": [["Na", "2a", 0, 0, 0], ["Co", "4l", 0, 0.5, 0.2423], ["In", "2d", 0, 0, 0.5], ["F", "4i", 0, 0.3178, 0], ["F", "4j", 0, 0.3085, 0.5], ["F", "8o", 0.2051, 0, 0.268]], "relaxed_in": "r²SCAN+U (U = 2.3 eV on Co)", "starting_structure": "a calculated one from the Alexandria database"}, "ground_state": {"method": "r²SCAN+U", "program": "dft", "energy_above_hull_meV_per_atom": 23, "magnetic_order": "antiferromagnetic"}, "notes_on_the_results": {"notes": ["Every transition is moved up by 0.90 eV, which makes the least direct gap 4.20 eV, as in HSE06. That is also its band gap.", "The transition across r²SCAN+U's least direct gap, at Γ, is forbidden or nearly so: its Kane energy 2|p|²/m is under 0.01 eV. The first transition at that point whose mean Kane energy is 1 eV or more lies 2.55 eV higher.", "Direct absorption that is under 1 per μm, but can still matter in a thick piece, begins at the least direct gap of 4.20 eV.", "Some polarisation reaches 1 per μm at 5.01 eV, and each has done so by 5.48 eV. But they don't all reach it at once until 5.98 eV. By axis, it is first reached at 5.42 eV along a, 5.01 eV along b and 5.47 eV along c.", "Up to 11 eV, the mean ε₂, smoothed by 0.1 eV, has peaks of 1.3 at 8.2 eV and 1.4 at 8.7 eV."]}, "run_times": {"this_property": ["HSE06 single point (12 atoms, 32 k-points, spin-polarised): 28 s on 16 vCPUs (Intel Xeon).", "r²SCAN+U single point with independent-particle optics (12 atoms, 256 k-points, 101 bands, k·p interpolation between the k-points, spin-polarised): 3.5 min on 4 vCPUs (Intel Xeon).", "r²SCAN+U single point with independent-particle optics (12 atoms, 256 k-points, 1 k-point for the optics, 29 empty bands, spin-polarised): 2.5 min on 4 vCPUs (Intel Xeon).", "Together these used 32 vCPU-minutes."]}}